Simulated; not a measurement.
{"formula": "NiPd6Pt2", "space_group": "C2/m", "property": "magnetocrystalline anisotropy and orbital moments", "method": {"name": "r²SCAN with spin–orbit coupling, in the projected form, by second variation, summed by tetrahedra", "program": "dft", "known_error": "On 20 ferromagnetic metals in our tests, given their measured structures and orders, it had the measured easy direction for 16 and the anisotropy constant within a factor of two for 10, but another order can reverse its sign. r²SCAN has no unique form for spins that can tilt. On 60 random magnets with small cells, in the DFT code but with smearing, older PAW data and coarser k-meshes, the spin–orbit part in its multicollinear form, which we trust less, differed from the projected form's by a median of 21%, and had the other sign for 6. In the projected form, second variation came within 10% of self-consistent runs for 56 of the 58 of those that had both."}, "notes": ["The anisotropy field is 2K/M, the magnetic hardness is √(K/μ₀M²), and the bound on the energy product is for a coercivity as large as that field.", "With so heavy an element, second variation can be a third off a self-consistent result.", "The anisotropy is for 0 K, and includes the dipolar energy. We haven't tested the orbital moments against measurements.", "An element's sites are numbered as they come in the structure.", "The remaining notes are on the crystal's structure and ground state.", "r²SCAN can give a metal moments that are too large, or that the real one lacks, and can choose the wrong order."], "structure": {"cell": {"a": 11.621, "b": 3.897, "c": 6.131, "beta": 108.1}, "sites": [["Ni", "2a", 0, 0, 0], ["Pd", "4i", 0.1097, 0, 0.6768], ["Pd", "4i", 0.2206, 0, 0.3317], ["Pd", "4i", 0.3375, 0, 0.9977], ["Pt", "4i", 0.446, 0, 0.6702]], "relaxed_in": "r²SCAN", "starting_structure": "a calculated one from the Alexandria database"}, "values": {"anisotropy_constant_MJ_per_m3": 3.23, "anisotropy_energy_meV_per_magnetic_atom": 2.7, "easy_axis": "[1 0 −0.87]", "hard_axis": "[0.36 0 1]", "direction_is_clear_of_the_k_point_error": true, "anisotropy_field_T": 26, "magnetic_hardness_parameter": 6.4, "bound_on_the_energy_product_kJ_per_m3": 20, "spin_magnetisation_T": 0.32, "orbital_moments_μB": {"spins along [1 0 −0.87]": {"Ni": 0.047, "Pd1": 0.008, "Pd2": 0.021, "Pd3": 0.032, "Pt": 0.129}, "spins along b": {"Ni": 0.063, "Pd1": 0.018, "Pd2": 0.016, "Pd3": 0.01, "Pt": 0.128}}}, "ground_state": {"method": "r²SCAN", "program": "dft", "energy_above_hull_meV_per_atom": 24, "magnetic_order": "ferromagnetic"}, "notes_on_the_results": {"notes": ["Spin–orbit coupling is added to the collinear state by second variation. In r²SCAN the spin moments within atomic spheres are Ni 1.28, Pd1 0.29, Pd2 0.29, Pd3 0.30, Pt 0.35 μB. The magnetic atoms are taken to be those of Ni.", "The easiest direction is [1 0 −0.87]. Spins along b cost 2.66 meV per magnetic atom more, and along [0.36 0 1], the hardest, 3.74. The barrier between the first two is K = 3.23 MJ/m³, to within about 0.25 from the k-points and how they are summed.", "In meV per magnetic atom, the energy along b less that along [1 0 −0.87] is made of +2.25 from spin–orbit coupling in second variation with smearing, +0.42 from removing the smearing and +0.00 from the dipolar fields between the atoms (without a sample's shape). Half the change in each element's spin–orbit energy is Ni +0.06, Pd −0.23, Pt +1.48. That splits what two elements cause together equally between them, and would add up to the first part if second order were exact. Here the shares add up to +1.32, which is far from it, so they are at best a rough guide to which element causes the anisotropy.", "Orbital moments are means over a site's atoms, projected on orthogonalised (Löwdin) atomic orbitals, in second variation, and positive where parallel to the atom's spin.", "The dipolar part is summed over the spin density of the run without spin–orbit coupling. It leaves out each atom's field on itself, taking an atom to be all the points that lie nearest to it.", "In its projected form, r²SCAN sees the spin density only along the direction that is being tested, so a tilt of the spins away from that direction has no exchange field.", "The finest k-mesh has 7,776 points. The directions' energies are summed on it by tetrahedra, which have no smearing but converge more slowly with the k-mesh. The density, the spin and orbital moments and the elements' shares have a Gaussian smearing of 0.1 eV. The PAW data and the cutoff, of 627 eV, are the defaults of the DFT code."]}, "run_times": {"this_property": ["r²SCAN single point (9 atoms, 288 k-points, spin-polarised): 89 s on 8 vCPUs (Intel Xeon).", "NumPy and SciPy, dipolar sum over the spin density: 8 s on 8 vCPUs (Intel Xeon).", "r²SCAN single point with force-theorem magnetic anisotropy, continued from the converged state, 2 runs (9 atoms, 288 k-points, spin-polarised): 8.0 min (2,304-point k-mesh for the non-self-consistent bands) and 17 min (7,776-point k-mesh for the non-self-consistent bands) on 8 vCPUs (Intel Xeon).", "Together these used 3.6 vCPU-hours."]}}